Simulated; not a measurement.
{"material": "amorphous In₃₁Sn₂₇Ga₂₃Zn₁₉ oxide", "nominal_atomic_percent": {"Ga": 9.06, "In": 12.2, "O": 60.63, "Sn": 10.63, "Zn": 7.48}, "how_its_cells_were_made": "The learned potential PET-MAD-S 1.6 cooled 6 melts of about 103 atoms (starting temperature 3500 to 4100 K) at 78 to 89 K/ps, with its pressure corrected to DFT's, to 45% of their starting temperature, and then to 300 K in a few ps. VASP, in r²SCAN+rVV10 without spin, then relaxed each glass's atoms and volume at 0 K. Springs kept the hot anions from pairing. So fast a quench leaves more disorder than a real glass has, and the composition may really crystallise or unmix.", "cell": "Number 4 of 6. One cell's values scatter about the glass's.", "atoms_in_the_cell": {"Ga": 9, "In": 13, "O": 63, "Sn": 11, "Zn": 8}, "structure": {"method": "A learned potential's quench, last relaxed in r²SCAN+rVV10 by our DFT code.", "cubic_cell_side_angstrom": 10.912, "positions_angstrom": {"Ga": [[9.99, 10.18, 2.47], [7.79, 0.77, 9.4], [6.03, 9.77, 3.66], [3.29, 0.57, 5.36], [10.36, 0.55, 7.38], [1.46, 1.51, 2.85], [1.67, 9.55, 1.1], [6.57, 0.29, 6.45], [6.01, 3.76, 8.89]], "In": [[3.7, 3.67, 6.99], [2.81, 5.1, 3.37], [4.05, 7.87, 1.62], [0.1, 1.09, 10.54], [6.04, 6.68, 9.91], [2.73, 6.21, 9.55], [9.82, 6.73, 9.94], [4.39, 9.19, 7.53], [0.17, 4.16, 0.84], [1.47, 6.01, 6.21], [7.86, 4.53, 1.02], [0.55, 9.48, 5.67], [0.1, 7.19, 2.91]], "O": [[10.01, 5.38, 8.35], [2.75, 4.45, 5.33], [0.9, 10.06, 10.45], [4.24, 1.39, 0.85], [9.62, 8.58, 1.54], [1.79, 6.98, 4.4], [0.58, 7.77, 6.94], [10.62, 2.54, 7.48], [8.52, 3.17, 4.39], [2.2, 4.91, 7.92], [7.88, 7.6, 10.25], [1.33, 2.25, 1.16], [4.76, 0.1, 6.39], [3.15, 1.29, 3.64], [2.92, 8.13, 8.52], [2.58, 9.79, 5.5], [4.31, 6.47, 3.13], [4.25, 6.58, 10.86], [4.62, 7.7, 6.03], [6.13, 0.45, 2.66], [3.67, 3.64, 2.01], [10.79, 4.71, 5.65], [0.94, 7.17, 10.0], [7.19, 8.31, 3.26], [6.93, 0.51, 0.07], [5.62, 3.07, 7.16], [0.9, 10.68, 2.42], [2.6, 1.85, 6.61], [5.39, 2.63, 4.53], [9.56, 0.57, 9.05], [6.28, 8.05, 8.16], [9.35, 3.28, 1.92], [4.33, 10.72, 9.08], [9.36, 9.9, 6.62], [1.76, 7.89, 1.82], [6.33, 5.36, 5.07], [0.81, 5.06, 2.64], [10.91, 0.72, 5.58], [5.93, 8.87, 0.72], [8.12, 7.35, 6.42], [0.47, 2.64, 3.9], [10.28, 8.95, 4.03], [7.12, 4.84, 9.98], [9.83, 8.6, 8.99], [3.43, 9.63, 0.67], [7.76, 1.61, 6.24], [9.37, 6.12, 3.73], [7.53, 2.54, 9.05], [9.65, 5.7, 0.76], [1.91, 1.94, 9.57], [1.92, 4.52, 10.63], [7.06, 10.52, 8.17], [4.32, 3.37, 9.5], [6.87, 9.8, 5.31], [6.65, 2.92, 1.77], [4.37, 9.22, 3.31], [7.97, 4.47, 6.98], [9.5, 0.52, 0.98], [1.08, 10.53, 7.79], [10.29, 3.16, 10.05], [6.85, 6.24, 1.61], [8.7, 0.27, 3.38], [5.29, 5.54, 8.12]], "Sn": [[7.91, 1.37, 1.86], [7.72, 8.04, 1.31], [6.91, 3.39, 5.58], [6.14, 6.59, 6.64], [5.03, 10.61, 0.05], [3.1, 2.91, 0.11], [10.08, 4.25, 3.75], [4.88, 2.14, 2.69], [0.98, 8.77, 8.78], [9.12, 3.59, 8.41], [8.22, 8.85, 7.9]], "Zn": [[2.73, 0.72, 8.35], [3.37, 8.14, 4.55], [0.88, 2.65, 5.82], [9.37, 5.82, 6.41], [8.5, 8.74, 4.82], [1.04, 3.59, 8.83], [6.22, 6.34, 3.43], [9.21, 1.34, 4.9]]}}, "density": {"method": "The volume that VASP's r²SCAN+rVV10 gave after the learned potential's quench.", "known_error": "It was 4% from the measured density (root mean square) in 45 oxide glasses and dense films.", "g_per_cm3": 6.33}, "thermal_conductivity": {"method": "Calculated by the harmonic theory of Allen and Feldman, in r²SCAN+rVV10 without spin, by our plane-wave PAW DFT code. That relaxed the cell's atoms again at its volume, to 0.003 eV/Å, and found its force constants by perturbation theory, at 500 eV and Γ. They were interpolated to 4×4×4 wavevectors, with the long-ranged forces of the Born charges. A mode's diffusivity sums its couplings to the others by the heat flux, and we gave that sum's delta function a Gaussian's standard deviation of 0.97 meV, which is four spacings of the lower half of the modes. The modes have Bose–Einstein statistics, and the structure is frozen at every temperature. Anharmonicity, the long free paths of sound waves, any electrons' heat and a film's interfaces are left out.", "known_error": "It usually reads low, and it failed its check on films. For about 55 bulk oxide glasses at room temperature, it gave a median 0.8 of the measured value, and 0.65 to 1.1 for eight in ten. About a quarter of those were measured as diffusivities, which we multiplied by our own heat capacities. For 19 oxide and nitride films the median was 0.8 too, but that range was 0.5 to 1.6, and it predicted the changes between one laboratory's films no better than assuming none. In–Zn and In–Ga–Zn oxides read 0.45 to 0.75, and no oxide of Hf or Zr could be checked. Other temperatures are nearly unchecked, and the cold values can be much lower still, as Si₃N₄'s was at 100 K.", "at_300_k_w_per_m_k": 0.823, "along_x_y_and_z_at_300_k_w_per_m_k": [0.843, 0.806, 0.819], "by_temperature_w_per_m_k": {"100 K": 0.474, "150 K": 0.616, "200 K": 0.712, "250 K": 0.777, "300 K": 0.823, "400 K": 0.878, "500 K": 0.908, "600 K": 0.926}}, "dielectric_response": {"method": "Perturbation theory in r²SCAN+rVV10 by our DFT code, on a shifted 2×2×2 mesh, with the ions' part from the harmonic modes at Γ. One soft mode can dominate that part in a cell.", "known_error": "These weren't themselves checked against measurements. In 356 oxide cells both constants were a median 2% above those of a method in VASP, whose static constant erred by about 25% against measured oxides. That one was 1.6 to 1.8 times too high for five of nine films with much La or Zr, and only 0.4 to 0.6 of the four highest measured constants, those of Nb₂O₅, SrTa₂O₆, LaLuO₃ and a bismuth borate.", "electronic_dielectric_constant": 4.22, "static_dielectric_constant": 15.9, "mean_born_charges_e": {"Ga": 2.98, "In": 3.27, "O": -2.08, "Sn": 4.01, "Zn": 2.22}}, "run_times": ["r²SCAN+rVV10 relaxation, perturbation theory with a field and Allen–Feldman sums in our DFT code (104 atoms): 829 s on 16 vCPUs (AMD EPYC)."]}